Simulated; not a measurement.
{"formula": "FeNiCu", "space_group": "P4/nmm", "property": "magnetic ground state among collinear orders", "method": {"name": "r²SCAN", "program": "dft", "known_error": "On metals of V to Ni other than oxides and halides in our tests, it told rightly whether a magnet has a net moment or is an antiferromagnet in 82 of 96, made strong magnets' net moments 14% too large on average, and gave moments to 13 of 22 that have no magnetic order. Its competing phases and elements may have used any of our builds. Put on one zero, their energies agreed within 0.13 meV per atom in nine of ten, but about one magnetic run in fifty ended in another state."}, "notes": ["The moments are spins alone, and a site's is that within a sphere whose radius is about 0.4 of its atom's shortest bond.", "r²SCAN puts the magnetic metals Cr, Fe and Co too low in energy beside many of their compounds, so one that has been made can seem unstable, most of all where that element is among its competing phases.", "Plain r²SCAN's moments in the antiferromagnetic metals that we tested were about right where the measured ones are large, but 1 to 2 μB too high where those are about 2 μB or less. Plain r²SCAN also gives moments, small or large, to many metals that have no magnetic order."], "caution": "Some of these results are doubtful; see the notes after them.", "values": {"magnetic_order": "antiferromagnetic", "kind_of_order_is_decided_in_this_method": false, "net_moment_μB_per_formula_unit": 0.0, "site_moments_μB": {"Fe": [2.91, -2.91], "Ni": [0.57, -0.57]}, "list_of_orders": [{"order": "the ground state's order (spins opposed in none of the Fe–Fe pairs at 2.50 Å, none at 2.62 Å and all at 9.03 Å)", "energy_meV_per_magnetic_atom": -1.9}, {"order": "parallel spins", "energy_meV_per_magnetic_atom": 0}, {"order": "spins opposed in none of the Fe–Fe pairs at 2.50 Å, all at 2.62 Å and none at 9.03 Å", "energy_meV_per_magnetic_atom": 81}, {"order": "spins opposed in none of the Fe–Fe pairs at 2.50 Å, all at 2.62 Å and all at 9.03 Å", "energy_meV_per_magnetic_atom": 83}, {"order": "spins opposed in all of the Fe–Fe pairs at 2.50 Å, half at 2.62 Å and half at 9.03 Å", "energy_meV_per_magnetic_atom": 192}]}, "structure": {"origin_choice": 2, "cell": {"a": 2.499, "c": 10.815}, "sites": [["Fe", "2c", 0.25, 0.25, 0.0895], ["Ni", "2c", 0.25, 0.25, 0.7478], ["Cu", "2c", 0.25, 0.25, 0.4165]], "relaxed_in": "r²SCAN", "starting_structure": "a calculated one from the Alexandria database"}, "ground_state": {"method": "r²SCAN", "program": "dft", "energy_above_hull_meV_per_atom": 74}, "notes_on_the_results": {"notes": ["By their coarse meshes of k-points, the list's energies can be several meV off.", "The magnetic order is undecided, since the lowest states are too close to rank with confidence. One of them has a net moment of 3.3 μB per formula unit, and the values are for another. Spins are parallel out to 5.59 Å, and opposed in all of the Ni–Ni pairs at 5.64 Å and in none of the Fe–Fe pairs at 5.64 Å.", "This is the lowest state found from 11 collinear starts. The list's distances and energies, per Fe or Ni atom, are from rougher runs with fewer k-points, on the structure relaxed from parallel spins. With the two compared states relaxed and with the full k-points, this state lies 1.4 meV per Fe or Ni atom below parallel spins. The list leaves out further states, from +86 up."]}}